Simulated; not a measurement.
{"formula": "CrAsO4", "space_group": "Pnma", "property": "band gap and magnetic moments under pressure", "method": {"name": "r²SCAN+U (U = 1 eV on Cr), from cells of slightly less and more volume with the shape and atoms relaxed, at 0 K", "program": "dft", "known_error": "In our tests of r²SCAN on nine mostly stiff crystals without moments, the gap's dE/d ln V was on average 1.0 eV from the measured one and its dE/dP 7 meV per GPa, though a soft crystal's error per GPa can be many times that, and those tests say nothing of a magnet's slopes."}, "notes": ["The remaining notes are on the crystal's structure and ground state.", "A real form can lie above another if it is made at high pressure or temperature. DFT can also misrank two forms, as r²SCAN puts rutile above anatase, and hcp Co above bcc.", "In our tests on oxides, the gap in r²SCAN with a U missed measured ones by 0.5 eV on average, and was about as often too wide as too narrow.", "r²SCAN+U can choose the wrong magnetic order, or give one to a crystal that really has none."], "caution": "The crystal's structure or ground state is in some doubt; see the notes after the results.", "values": {"gap_slope_with_pressure_meV_per_GPa": 37.3, "gap_slope_with_log_volume_eV": -3.89, "least_direct_gap_slope_with_log_volume_eV": -4.12, "log_moment_slope_with_log_volume": 0.11, "hydrostatic_bulk_modulus_GPa": 104}, "structure": {"cell": {"a": 8.991, "b": 6.28, "c": 4.778}, "sites": [["Cr", "4a", 0, 0, 0], ["As", "4c", 0.1807, 0.25, 0.4775], ["O", "4c", 0.1144, 0.25, 0.8162], ["O", "4c", 0.3707, 0.25, 0.4125], ["O", "8d", 0.1253, 0.0246, 0.3267]], "relaxed_in": "r²SCAN+U (U = 1 eV on Cr)", "starting_structure": "a calculated one from the Materials Project"}, "ground_state": {"method": "r²SCAN+U", "program": "dft", "energy_above_hull_meV_per_atom": 19, "band_gap_eV": 2.35, "magnetic_order": "ferromagnetic", "kind_of_order_is_decided_in_this_method": false}, "notes_on_the_results": {"notes": ["With 2% less and more volume (steps of 0.02 in ln V), and the shape and atoms relaxed, in the same magnetic order, the pressure changes by +2.16 and −2.02 GPa, which is a bulk modulus of 104 GPa. Each 1% of volume changes a by 0.12%, b by 0.42% and c by 0.47%.", "The r²SCAN+U gap changes by +77 meV when squeezed and by −78 meV when stretched, so dE/d ln V is −3.89 eV and dE/dP is 37.3 meV per GPa.", "The least direct gap changes by +82 meV when squeezed and by −83 meV when stretched, so its dE/d ln V is −4.12 eV and its dE/dP is 39.5 meV per GPa.", "The integral of the spin density's size, which is 0.53 μB per atom, changes by −0.20% when squeezed and by +0.22% when stretched, so d ln m/d ln V is 0.11. The net moment doesn't change.", "The remaining notes are on the crystal's structure and ground state.", "The crystal lies 19 meV per atom above another structure of this formula, one from our own calculations in space group Pbcn.", "The magnetic order is undecided, since the lowest states are too close to rank with confidence.", "The gap depends on the order: in r²SCAN+U and on the same k-points, another state, with opposed spins and no net moment, has a gap that is 0.28 eV wider."]}, "run_times": {"this_property": ["r²SCAN+U relaxation in a fixed cell, 6 runs (24 atoms, 144 k-points, spin-polarised): from 25 s (2 steps) to 59 s (5 steps) on 16 vCPUs (AMD EPYC), summing to 4.0 min.", "r²SCAN+U single point with band energies, 3 runs (24 atoms, 144 k-points, bands at 46 k-points, spin-polarised): 23 to 30 s each on 16 vCPUs (AMD EPYC), summing to 80 s.", "Together these used 86 vCPU-minutes."]}}